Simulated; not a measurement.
{"formula": "MgRh3Al2", "space_group": "P4/mmm", "property": "surface energy and work function", "of": {"face": "(1 0 0)", "terminations": ["MgAl2, with 3 Rh at 1.50 Å beneath it as cut", "3 Rh, with MgAl2 at 1.50 Å beneath it as cut"]}, "method": {"name": "r²SCAN on a slab", "program": "dft", "known_error": "In our r²SCAN tests, work functions were 0.2 eV too low on average and up to 0.7 (37 faces of 16 crystals), and five elements' mean surface energies within 21% of measurement; compounds' are untested."}, "notes": ["The surface stress is rough: in our test on one face of a metal, it went from 0.8 to 1.9 N/m with the mesh and the thickness.", "The slab's two sides differ, so its energy and stress are their means, and any pair of numbers is in the order of the terminations.", "The slab is bare and stoichiometric. A learned potential (PET-OMat) chose its cut and starting positions, from which r²SCAN relaxed it, with its middle held. A reconstruction may have been missed, and no other thickness was tried."], "structure": {"cell": {"a": 2.998, "c": 9.117}, "sites": [["Mg", "1a", 0, 0, 0], ["Rh", "1d", 0.5, 0.5, 0.5], ["Rh", "2h", 0.5, 0.5, 0.1805], ["Al", "2g", 0, 0, 0.3334]], "relaxed_in": "r²SCAN", "starting_structure": "a calculated one from the Open Quantum Materials Database", "slab": {"atoms": 30, "thickness_A": 15.0, "surface_cell": {"a": 3.0, "b": 9.12, "gamma": 90.0}}}, "values": {"mean_surface_energy_J_per_m2": 2.67, "work_function_eV": [2.8, 4.07], "mean_tensile_surface_stress_averaged_over_directions_N_per_m": 0.5, "outer_atoms_move_out_from_slab_middle_A": [{"Mg": 0.06, "Al": -0.18}, {"Rh": {"least": -0.23, "greatest": -0.1}}]}, "ground_state": {"method": "r²SCAN", "program": "dft", "energy_above_hull_meV_per_atom": 6, "magnetic_order": "none"}, "notes_on_the_results": {"notes": ["The cut breaks 29.3 Rh–Al (2.54 to 2.61 Å), 14.6 Mg–Rh (2.68 Å), 11.0 Rh–Rh (3.00 Å), 7.3 Al–Al (3.00 Å) and 3.7 Mg–Mg (3.00 Å) bonds per nm², for the two new faces together.", "Another cut of this face gives 2.5 J/m².", "Another cut of this face gives 2.49 J/m².", "The remaining notes are on the crystal's structure and ground state.", "The crystal lies 6 meV per atom above another structure of this formula, one built by analogy with a form of Y₃MgAl₂, in space group P-3m1."]}, "run_times": {"this_property": ["The learned potential PET-OMat, first guess at the structure, which DFT may not use (6 atoms): 13 s on 4 vCPUs (AMD EPYC).", "The learned potential PET-OMat, screening and relaxations of candidate slabs, 3 runs (at most 112 atoms): from 23 s (1 face) to 3.1 min (14 faces) on 16 vCPUs, summing to 4.3 min.", "r²SCAN relaxation in a fixed cell, 5 runs (cell with vacuum): from 14 s (12 atoms, 169 k-points, 4 steps) to 1.7 min (60 atoms, 26 k-points, 4 steps) on 16 vCPUs (Intel Xeon), summing to 4.5 min.", "r²SCAN single point, 4 runs: from 16 s (6 atoms, 2,888 k-points) to 35 s (6 atoms, 2,622 k-points) on 4 vCPUs (Intel Xeon), summing to 1.9 min.", "r²SCAN single point, 5 runs: from 16 s (12 atoms, 1,254 k-points) to 86 s (30 atoms, 114 k-points, cell with vacuum) on 16 vCPUs (Intel Xeon), summing to 5.1 min.", "Together these used 3.9 vCPU-hours.", "These runs were for 5 cuts of its faces together."]}}